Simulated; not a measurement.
{"formula": "Tb2ReC2", "space_group": "Pnma", "property": "optical response and colour of a metal", "method": {"name": "r²SCAN", "program": "our DFT code", "known_error": "In our tests on 21 metals, its reflectance near 633 nm missed the measured one by 4 percentage points in the median, but by 19 to 28 in copper, TiN and AuAl₂, and in an earlier test by 38 in VN."}, "notes": ["The spectrum is that of independent particles, without local fields or spin–orbit coupling. The free electrons' damping isn't calculated, but taken as 0.1 eV. The transitions between bands are smeared by 0.1 eV, and their lifetimes, which would smooth peaks and dips, are left out.", "A reflectance is a flat surface's at normal incidence, and the colour is that of its mirror reflection in daylight. They and ε are means over polarisations. The film is free-standing and has that mean ε, and the sunlight is AM1.5G. The sphere is far smaller than the wavelength, and a value for a range is a mean over photon energy.", "The 4f electrons of Tb are held in the core, so every transition from or to them is missing.", "The lowest plasmon is taken as the first energy at which ε₁ rises through zero with an ε₂ under 2, or under 5 if that zero is sharp. The strongest peak of energy loss can lie far higher. Over 8 eV ε₁ often grazes zero, so the plasmon can be many eV wide, and another zero could have counted. Its energy hasn't been tested against measurement.", "The remaining notes are on the crystal's structure and ground state.", "Tb is calculated as trivalent, with its 4f electrons held in the core, so their moment and levels are left out. Its PAW file is pslibrary's, regenerated with an added f projector that was set by agreement with VASP.", "The ground state's values with spin–orbit coupling are our DFT code's without it, plus the changes that VASP finds in r²SCAN, since our DFT code can't add it with our PAW files that hold 4f electrons in the core."], "values": {"unscreened_plasma_energy_of_free_electrons_eV": 2.5, "least_unscreened_plasma_energy_over_polarisations_eV": 2.17, "polarisation_of_plasmon_and_onset": "along a", "lowest_plasmon_eV": 17.07, "interband_onset_eV": null, "reflectance_percent": {"450 nm": 43, "550 nm": 41, "633 nm": 42, "650 nm": 43}, "permittivity_at_633_nm": {"ε1": 5.2, "ε2": 14}, "interband_ε2": {"0.5 eV": 27, "0.75 eV": 22, "1 eV": 17, "1.25 eV": 16, "1.5 eV": 18, "2 eV": 14, "3 eV": 11, "5 eV": 7.2}, "colour_CIELAB": {"L*": 71, "a*": 2, "b*": -1, "C*": 2}, "sunlight_absorbed_by_an_opaque_piece_percent": 54, "daylight_through_a_10_nm_film_percent": 33, "width_of_hyperbolic_range_eV": 0.0, "absorption_of_a_small_sphere_in_water_um2_per_um3": {"400 to 700 nm": 16, "700 to 1350 nm": 6.6}, "mean_interband_ε2_from_800_to_2500_nm": 20}, "structure": {"cell": {"a": 6.572, "b": 5.142, "c": 9.898}, "sites": [["Tb", "4c", 0.0314, 0.25, 0.2152], ["Tb", "4c", 0.1816, 0.25, 0.5551], ["Re", "4c", 0.2231, 0.25, 0.8638], ["C", "4c", 0.3194, 0.25, 0.0457], ["C", "4c", 0.4564, 0.25, 0.7411]], "relaxed_in": "r²SCAN", "starting_structure": "a calculated one from the Materials Project"}, "ground_state": {"method": "r²SCAN", "program": "our DFT code", "energy_above_hull_meV_per_atom": 0, "magnetic_order_without_4f_moments": "none"}, "notes_on_the_results": {"notes": ["The free electrons' plasma energy is 2.50 eV (2.8 along a, 2.5 along b and 2.2 along c). The plasmon is given for light polarised along a, where the crystal conducts best. That polarisation's ε₁ first rises through zero at 0.52 eV, but with an ε₂ of 25 that is too damped to count as a plasmon. The lowest zero that is sharp, or has little loss, is the plasmon at 17.07 eV.", "For light polarised along a, the ε₂ of the transitions between bands is already over 1 at 0.3 eV, the lowest energy that is looked at, so no onset is given. A clear window, in which it stays under 1 just above the plasmon, is looked for only where the plasmon lies under 5 eV.", "At 633 nm, by axis, ε is 4.0 + 16i along a, 3.6 + 9.1i along b and 8.0 + 17i along c. Depending on the polarisation, it reflects 46% along a, 35% along b and 46% along c, a contrast of 11 points.", "The absorption of a small sphere of it in water has no strong, clear peak between 0.5 and 5 eV, but rises to 48 μm² per μm³ by 5 eV. The sphere's plasmon needs ε₁ near −3.5 and a small ε₂.", "From 6.20 eV to 8 eV, the highest that is looked at, ε₁ is negative for one polarisation and positive for another, and that is the widest of several such stretches. But to count as hyperbolic it has to be larger in size than ε₂ in both, and no such range is 0.05 eV wide. Within that stretch it comes nearest at 7.28 eV, where ε is −0.13 + 6.2i along a, 0.69 + 4.8i along b and −0.77 + 5.4i along c."]}, "run_times": {"this_property": ["Our DFT code, r²SCAN single point with independent-particle optics (20 atoms, 180 k-points, 159 empty bands): 35 min on 16 vCPUs (AMD EPYC)."]}}